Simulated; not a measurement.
{"formula": "Ca3Pt", "space_group": "Cmcm", "property": "relaxed structure and formation energy", "method": {"name": "r²SCAN+rVV10", "program": "our DFT code", "known_error": "On layered crystals in our tests, it missed measured formation enthalpies by 0.08 eV per atom and volumes by 1.9% on average. Its competing phases and elements may have used one too. Put on one zero, their energies agreed within 0.13 meV per atom in nine of ten, but about one magnetic run in fifty ended in another state."}, "notes": ["A learned potential took the relaxation's first steps, and DFT finished it. No distortion of lower symmetry was looked for, except any that an order of spins or orbitals brings, so the crystal may be unstable against one.", "The values with spin–orbit coupling rest on a further run, with no atom moved. All the others leave it out. In our tests on six compounds, our DFT code and VASP differed by 0.01 eV per atom on average in the coupling's effect on the formation energy.", "The hull is built from a list of measured and predicted phases of these elements, in the same method. Most of those were relaxed by a learned potential and then loosely by DFT, which in a few left the potential's cell as it was.", "In our tests the cohesive energies of 22 transition metals missed by 0.4 eV per atom on average, and a compound carries its elements' errors in proportion.", "The states at the Fermi level are averaged over about 0.1 eV.", "A label such as Ca1 counts that element's sites, in the structure's order.", "The formation energy is relative to fcc Ca and fcc Pt."], "caution": "Some of these results are doubtful; see the notes after them.", "structure": {"cell": {"a": 4.107, "b": 12.71, "c": 9.26}, "sites": [["Ca", "4c", 0, 0.0787, 0.25], ["Ca", "8f", 0, 0.349, 0.0658], ["Pt", "4c", 0, 0.7429, 0.25]], "relaxed_in": "r²SCAN+rVV10", "before_relaxation": {"source": "a calculated one from the Alexandria database", "space_group": "Cmcm", "cell": {"a": 4.114, "b": 12.761, "c": 9.36}, "sites": [["Ca", "4c", 0, 0.0782, 0.25], ["Ca", "8f", 0, 0.3499, 0.0654], ["Pt", "4c", 0, 0.7432, 0.25]]}}, "values": {"formation_energy_eV_per_atom": -0.601, "energy_above_hull_meV_per_atom": 11, "cohesive_energy_eV_per_atom": 3.79, "band_gap_eV": 0.0, "states_at_fermi_level_per_eV_per_atom": 0.45, "unenhanced_sommerfeld_coefficient_mJ_per_K2_per_mol_of_atoms": 1.07, "density_g_per_cm3": 4.33, "volume_Å3_per_atom": 30.21, "magnetic_order": "none", "formation_energy_with_spin_orbit_eV_per_atom": -0.577, "band_gap_with_spin_orbit_eV": 0.0, "states_at_fermi_level_with_spin_orbit_per_eV_per_atom": 0.44, "dimensions_of_bonding": 2, "is_polar": false, "nearest_neighbours_Å": {"Ca–Pt": 2.93}, "neighbours": {"Ca1": "2 Pt at 2.93 Å (89° apart) and 4 Ca at 3.69 Å", "Ca2": "3 Pt (2 at 2.99 and 1 at 3.15 Å) and 5 Ca (1 at 3.41, 2 at 3.47 and 2 at 3.69 Å)", "Pt": "8 Ca (2 at 2.93, 4 at 2.99 and 2 at 3.15 Å)"}, "lowest_mixture_of_other_formulas": [{"formula": "Ca5Pt2", "space_group": "C2/c", "share_of_atoms": 0.875, "formation_energy_eV_per_atom": -0.699, "structure_is_from": "the Materials Project"}, {"formula": "Ca", "share_of_atoms": 0.125}], "energy_above_that_mixture_meV_per_atom": 11}, "notes_on_the_results": {"notes": ["The strongest bonds, judged by their lengths, form layers, and the shortest contact between those is Ca–Ca at 3.96 Å.", "Another structure of this formula, one built by analogy with a form of Ca₃Pd, in space group Pnma, lies 6 meV per atom below the crystal. That structure has a formation energy of −0.607 eV per atom and 29.8 Å³ per atom, and is listed with 16 atoms in its primitive cell. On its own mesh of k-points, that structure's gap is zero in r²SCAN+rVV10.", "No moments survive from a start with parallel spins.", "The Ca–Ca contact of 3.96 Å isn't counted as a bond, but is at most 5% longer than the bonds in Ca metal, so the crystal's bonding may well be three-dimensional after all."]}, "run_times": {"relaxation_and_ground_state": ["The learned potential PET-MAD, first guess at the structure, which DFT may not use (8 atoms): 17 s on 4 vCPUs (AMD EPYC).", "Our DFT code, r²SCAN+rVV10 single point, 3 runs (8 atoms): from 13 s (144 k-points, light settings) to 55 s (48 k-points, spin-polarised) on 4 vCPUs (AMD EPYC), summing to 91 s.", "Our DFT code, r²SCAN+rVV10 single point (8 atoms, 400 k-points): 8 s on 16 vCPUs (AMD EPYC).", "Our DFT code, r²SCAN+rVV10 relaxation (8 atoms, 162 k-points, 6 steps): 12 s on 16 vCPUs (AMD EPYC).", "Our DFT code, r²SCAN+rVV10 single point with band energies (8 atoms, 240 k-points, bands at 168 k-points): 20 s on 16 vCPUs (AMD EPYC).", "Our DFT code, r²SCAN+rVV10 single point with density of states (8 atoms, 96 k-points, 768-point k-mesh for the density of states): 14 s on 16 vCPUs (AMD EPYC).", "Our DFT code, r²SCAN+rVV10+SOC single point with density of states (8 atoms, 96 k-points, 768-point k-mesh for the density of states): 34 s on 16 vCPUs (AMD EPYC).", "Together these used 31 vCPU-minutes."]}}